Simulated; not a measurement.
{"series": "The ions of CuH₂₋ₙFₙ, in the gas", "what_changes": "the number of H ligands that F replaces, n", "about": "These values are gathered from the members' own records, and the series may have further members that aren't given here. A pair of members is compared in the methods that have both. The methods disagree on it if two put it in opposite orders, each by more than any stated margin, and it's otherwise too close to tell if one is within that margin. Signs are counted likewise. A percentage is null where the mean size is within the margin. Agreement between methods doesn't show that they're right.", "quantities": [{"quantity": "the vertical ionisation energy, in eV", "methods_and_checks": ["Single points in PySCF, in a triple-zeta basis with diffuse functions (quadruple zeta for CCSD(T)), on ωB97X-D3(BJ) structures, with a shared spin–orbit shift and, unless the value is vertical, zero-point energy. A member may never have been made. The check that follows covers only the members that are marked as within it. On 24 measured vertical ionisation energies of transition metals' compounds (d⁰ and d¹⁰ halides and oxides, metallocenes and two carbonyls), ωB97M-V is off by a mean of 0.22 eV (2.3%), which passes the limit of 5% that was set beforehand, as do its trends."], "members": [{"member": "CuH2", "note": "In ωB97M-V, CuH2⁺ at the neutral's structure is a mixture of spins (⟨S²⟩ is 0.30, against 0.00 for a pure singlet), and no energy is corrected for that.", "ωB97M-V": 9.87, "PBE0-D3(BJ)": 9.85, "r²SCAN-D4": 9.83, "B2GP-PLYP-D3(BJ)": 9.25, "CCSD(T)": 9.54}, {"member": "CuHF", "ωB97M-V": 12.13, "PBE0-D3(BJ)": 11.98, "r²SCAN-D4": 11.73, "B2GP-PLYP-D3(BJ)": 11.77, "CCSD(T)": 12.31}, {"member": "CuF2", "note": "It's within the check. In r²SCAN-D4, CuF2⁺ at the neutral's structure slid away from the electronic state that it started in.", "ωB97M-V": 13.15, "PBE0-D3(BJ)": 12.77, "r²SCAN-D4": 12.23, "B2GP-PLYP-D3(BJ)": 13.35, "CCSD(T)": 13.43}], "agreement": {"margin": 0.05, "all methods": {"on_each_member's_sign": {"agree": 3, "disagree": 0}, "on_each_pair's_order": {"agree": 3, "disagree": 0}}, "PBE0-D3(BJ) against ωB97M-V": {"on_each_member's_sign": {"agree": 3, "disagree": 0}, "on_each_pair's_order": {"agree": 3, "disagree": 0}, "mean_difference": -0.183, "mean_absolute_difference_as_percent_of_the_mean_size": 1.6, "mean_absolute_difference_in_changes_between_members_as_percent_of_their_mean_size": 11.0}, "r²SCAN-D4 against ωB97M-V": {"on_each_member's_sign": {"agree": 3, "disagree": 0}, "on_each_pair's_order": {"agree": 3, "disagree": 0}, "mean_difference": -0.453, "mean_absolute_difference_as_percent_of_the_mean_size": 3.9, "mean_absolute_difference_in_changes_between_members_as_percent_of_their_mean_size": 26.8}, "B2GP-PLYP-D3(BJ) against ωB97M-V": {"on_each_member's_sign": {"agree": 3, "disagree": 0}, "on_each_pair's_order": {"agree": 3, "disagree": 0}, "mean_difference": -0.26, "mean_absolute_difference_as_percent_of_the_mean_size": 3.4, "mean_absolute_difference_in_changes_between_members_as_percent_of_their_mean_size": 25.0}, "CCSD(T) against ωB97M-V": {"on_each_member's_sign": {"agree": 3, "disagree": 0}, "on_each_pair's_order": {"agree": 3, "disagree": 0}, "mean_difference": 0.0433, "mean_absolute_difference_as_percent_of_the_mean_size": 2.2, "mean_absolute_difference_in_changes_between_members_as_percent_of_their_mean_size": 18.6}}}, {"quantity": "the adiabatic ionisation energy, in eV", "methods_and_checks": ["Single points in PySCF, in a triple-zeta basis with diffuse functions (quadruple zeta for CCSD(T)), on ωB97X-D3(BJ) structures, with a shared spin–orbit shift and, unless the value is vertical, zero-point energy. A member may never have been made. Each ion has the lowest form that any start reached. Other isomers weren't searched for, and may lie lower. The check that follows covers only the members that are marked as within it. On 23 measured adiabatic ionisation energies of transition metals' compounds (small oxides, carbonyls, Cp compounds and three monofluorides), ωB97M-V is off by a mean of 0.22 eV (2.9%), which passes the limit of 5% that was set beforehand, as do its trends."], "members": [{"member": "CuH2", "note": "CuH2⁺ has 1 new H–H contact at a bonding distance (0.78 Å). So this value isn't comparable with an intact ion's. The double hybrid lies 0.69 eV outside the other functionals' range for this value. Either side may be wrong, as where one determinant describes a species badly.", "ωB97M-V": 6.65, "PBE0-D3(BJ)": 6.82, "r²SCAN-D4": 7.33, "B2GP-PLYP-D3(BJ)": 5.95, "CCSD(T)": 6.52}, {"member": "CuHF", "note": "CuHF⁺ has 1 stretched or broken Cu–H bond (2.83 Å) and 1 new F–H contact at a bonding distance (0.93 Å). So this value isn't comparable with an intact ion's.", "ωB97M-V": 7.1, "PBE0-D3(BJ)": 7.26, "r²SCAN-D4": 7.77, "B2GP-PLYP-D3(BJ)": 6.61, "CCSD(T)": 7.0}, {"member": "CuF2", "note": "The methods disagree on the spin of CuF2⁺: the singlet is lower in B2GP-PLYP-D3(BJ), by up to 0.05 eV. The relaxed CuF2⁺ is taken as the triplet in every method. In B2GP-PLYP-D3(BJ) the adiabatic ionisation energy is above the vertical one, by up to 0.27 eV in electronic energy, which a method's own lowest structures and states couldn't give. These are single points on ωB97X-D3(BJ)'s, so at least one of the two values is poor there. Its own record has more doubts.", "ωB97M-V": 13.1, "PBE0-D3(BJ)": 12.77, "r²SCAN-D4": 12.24, "B2GP-PLYP-D3(BJ)": 13.6, "CCSD(T)": 13.41}], "agreement": {"margin": 0.05, "all methods": {"on_each_member's_sign": {"agree": 3, "disagree": 0}, "on_each_pair's_order": {"agree": 3, "disagree": 0}}, "PBE0-D3(BJ) against ωB97M-V": {"on_each_member's_sign": {"agree": 3, "disagree": 0}, "on_each_pair's_order": {"agree": 3, "disagree": 0}, "mean_difference": 0.0, "mean_absolute_difference_as_percent_of_the_mean_size": 2.5, "mean_absolute_difference_in_changes_between_members_as_percent_of_their_mean_size": 7.8}, "r²SCAN-D4 against ωB97M-V": {"on_each_member's_sign": {"agree": 3, "disagree": 0}, "on_each_pair's_order": {"agree": 3, "disagree": 0}, "mean_difference": 0.163, "mean_absolute_difference_as_percent_of_the_mean_size": 8.2, "mean_absolute_difference_in_changes_between_members_as_percent_of_their_mean_size": 23.9}, "B2GP-PLYP-D3(BJ) against ωB97M-V": {"on_each_member's_sign": {"agree": 3, "disagree": 0}, "on_each_pair's_order": {"agree": 3, "disagree": 0}, "mean_difference": -0.23, "mean_absolute_difference_as_percent_of_the_mean_size": 6.3, "mean_absolute_difference_in_changes_between_members_as_percent_of_their_mean_size": 18.6}, "CCSD(T) against ωB97M-V": {"on_each_member's_sign": {"agree": 3, "disagree": 0}, "on_each_pair's_order": {"agree": 3, "disagree": 0}, "mean_difference": 0.0267, "mean_absolute_difference_as_percent_of_the_mean_size": 2.0, "mean_absolute_difference_in_changes_between_members_as_percent_of_their_mean_size": 6.8}}}, {"quantity": "the adiabatic electron affinity, in eV", "methods_and_checks": ["Single points in PySCF, in a triple-zeta basis with diffuse functions (quadruple zeta for CCSD(T)), on ωB97X-D3(BJ) structures, with a shared spin–orbit shift and, unless the value is vertical, zero-point energy. A member may never have been made. Each ion has the lowest form that any start reached. Other isomers weren't searched for, and may lie lower. The check that follows covers only the members that are marked as within it. On 36 measured adiabatic electron affinities of transition metals' compounds (mostly oxides and carbonyls, with only two halides), ωB97M-V is off by a mean of 0.20 eV (9.8%), which passes the limit of 12% that was set beforehand, as do its trends."], "members": [{"member": "CuH2", "note": "The double hybrid lies 0.67 eV outside the other functionals' range for this value. Either side may be wrong, as where one determinant describes a species badly.", "ωB97M-V": 2.49, "PBE0-D3(BJ)": 2.37, "r²SCAN-D4": 2.33, "B2GP-PLYP-D3(BJ)": 3.16, "CCSD(T)": 2.59}, {"member": "CuHF", "ωB97M-V": 2.96, "PBE0-D3(BJ)": 2.86, "r²SCAN-D4": 2.99, "B2GP-PLYP-D3(BJ)": 3.56, "CCSD(T)": 3.08}, {"member": "CuF2", "ωB97M-V": 3.34, "PBE0-D3(BJ)": 3.2, "r²SCAN-D4": 3.32, "B2GP-PLYP-D3(BJ)": 3.9, "CCSD(T)": 3.42}], "agreement": {"margin": 0.05, "all methods": {"on_each_member's_sign": {"agree": 3, "disagree": 0}, "on_each_pair's_order": {"agree": 3, "disagree": 0}}, "PBE0-D3(BJ) against ωB97M-V": {"on_each_member's_sign": {"agree": 3, "disagree": 0}, "on_each_pair's_order": {"agree": 3, "disagree": 0}, "mean_difference": -0.12, "mean_absolute_difference_as_percent_of_the_mean_size": 4.1, "mean_absolute_difference_in_changes_between_members_as_percent_of_their_mean_size": 4.7}, "r²SCAN-D4 against ωB97M-V": {"on_each_member's_sign": {"agree": 3, "disagree": 0}, "on_each_pair's_order": {"agree": 3, "disagree": 0}, "mean_difference": -0.05, "mean_absolute_difference_as_percent_of_the_mean_size": 2.4, "mean_absolute_difference_in_changes_between_members_as_percent_of_their_mean_size": 22.4}, "B2GP-PLYP-D3(BJ) against ωB97M-V": {"on_each_member's_sign": {"agree": 3, "disagree": 0}, "on_each_pair's_order": {"agree": 3, "disagree": 0}, "mean_difference": 0.61, "mean_absolute_difference_as_percent_of_the_mean_size": 20.8, "mean_absolute_difference_in_changes_between_members_as_percent_of_their_mean_size": 12.9}, "CCSD(T) against ωB97M-V": {"on_each_member's_sign": {"agree": 3, "disagree": 0}, "on_each_pair's_order": {"agree": 3, "disagree": 0}, "mean_difference": 0.1, "mean_absolute_difference_as_percent_of_the_mean_size": 3.4, "mean_absolute_difference_in_changes_between_members_as_percent_of_their_mean_size": 4.7}}}, {"quantity": "the peak of the total cross section for ionisation by electrons, in Å²", "methods_and_checks": ["The binary-encounter-Bethe (BEB) model, on PySCF's Hartree–Fock orbitals with its threshold moved to DFT's ionisation energy, or on G₀W₀'s levels from ωB97X-D3(BJ). Both have core potentials beyond Ne. On 1 measured peak cross section of a transition metal's compound, BEB on Hartree–Fock's levels is off by 0.30 Å² (2.0%), but that is too few to judge."], "members": [{"member": "CuH2", "BEB on Hartree–Fock's levels": 4.01, "BEB on G₀W₀'s levels": 4.37}, {"member": "CuHF", "BEB on Hartree–Fock's levels": 4.67, "BEB on G₀W₀'s levels": 5.03}, {"member": "CuF2", "BEB on Hartree–Fock's levels": 4.93, "BEB on G₀W₀'s levels": 5.67}], "agreement": {"BEB on G₀W₀'s levels against BEB on Hartree–Fock's levels": {"on_each_member's_sign": {"agree": 3, "disagree": 0}, "on_each_pair's_order": {"agree": 3, "disagree": 0}, "mean_difference": 0.487, "mean_absolute_difference_as_percent_of_the_mean_size": 10.7, "mean_absolute_difference_in_changes_between_members_as_percent_of_their_mean_size": 41.3}}}, {"quantity": "the mean static electronic polarisability, in Å³", "methods_and_checks": ["ωB97M-V without its VV10 term, in PySCF, with all electrons in x2c-TZVPPall and diffuse functions. The polarisability is the electronic part alone, from the dipole in small static fields. The check that follows covers only the members that are marked as within it. On 16 measured polarisabilities (of hydrides, halides, three metallocenes and OsO4), ωB97M-V is off by a mean of 0.31 Å³ (3.6%), which passes the limit of 6% that was set beforehand, as do its trends."], "members": [{"member": "CuH2", "ωB97M-V": 5.31}, {"member": "CuHF", "ωB97M-V": 3.99}, {"member": "CuF2", "ωB97M-V": 3.23}]}]}